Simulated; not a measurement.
{"formula": "BiInO3", "space_group": "Pnma", "property": "dielectric response", "method": {"name": "r²SCAN perturbation theory, at 0 K", "program": "dft", "known_error": "In our tests of r²SCAN on salts of Pb or Bi, without spin–orbit coupling, the static permittivity was typically 17% from the measured one and up to 68% (12 crystals), and no electronic permittivity under 10 was compared with a measurement."}, "notes": ["The indices and the reflectance, at normal incidence, hold well below the gap and above the vibrations, and the polarisability is by Clausius and Mossotti's relation. A single permittivity is a mean over directions, and the single index and the reflectance follow from the mean electronic permittivity. The principal indices are listed lowest first, and the birefringence is their spread.", "Tensors have x along a and y in the plane of a and b, and a Born tensor is that of the atom at its site's listed position, with a row for each direction of the field. An element's sites are numbered in the structure's order.", "The listed frequencies are harmonic, at Γ and transverse, with each degenerate set given once. Stability away from Γ wasn't calculated.", "The remaining notes are on the crystal's structure and ground state.", "A real form can lie above another if it is made at high pressure or temperature. DFT can also misrank two forms, as r²SCAN puts rutile above anatase, and hcp Co above bcc.", "With spin–orbit coupling a gap in r²SCAN is usually too narrow, so it needn't be nearer the real one than the gap without."], "structure": {"cell": {"a": 6.039, "b": 8.125, "c": 5.6}, "sites": [["Bi", "4c", 0.0409, 0.25, 0.4882], ["In", "4a", 0, 0, 0], ["O", "4c", 0.4548, 0.25, 0.6327], ["O", "8d", 0.1841, 0.5575, 0.67]], "relaxed_in": "r²SCAN", "starting_structure": "a calculated one from the Materials Project"}, "values": {"static_permittivity": 62.0, "electronic_permittivity": 5.71, "ionic_permittivity": 56.3, "refractive_index": 2.39, "principal_refractive_indices": [2.362, 2.397, 2.408], "birefringence": 0.047, "reflectance_below_the_gap": 0.168, "electronic_polarisability_Å3_per_formula_unit": 10.0, "static_permittivity_tensor": [[28.5, 0, 0], [0, 128, 0], [0, 0, 29.1]], "electronic_permittivity_tensor": [[5.58, 0, 0], [0, 5.75, 0], [0, 0, 5.8]], "born_charges_e": [{"site": "Bi", "mean": 4.51, "tensor": [[4.3, 0, 0.12], [0, 4.64, 0], [0.63, 0, 4.58]]}, {"site": "In", "mean": 3.58, "tensor": [[3.65, -0.19, 0.36], [-0.03, 3.47, 0.31], [-0.05, -0.23, 3.62]]}, {"site": "O1", "mean": -2.63, "tensor": [[-2.25, 0, -0.8], [0, -2.29, 0], [-0.76, 0, -3.34]]}, {"site": "O2", "mean": -2.73, "tensor": [[-2.85, 0.3, -0.25], [0.5, -2.91, 0.02], [-0.35, 0.04, -2.42]]}], "infrared_active_frequencies_cm-1": [59, 74, 77, 118, 129, 136, 172, 176, 178, 195, 199, 211, 215, 225, 253, 257, 352, 363, 414, 453, 462, 462, 493, 501, 536], "permittivity_that_each_adds": [36.5, 0.02, 0.25, 0.65, 1.73, 2.13, 2.46, 3.35, 1.5, 0.0, 0.01, 0.29, 0.76, 2.83, 0.13, 0.02, 1.75, 1.17, 0.07, 0.01, 0.05, 0.11, 0.36, 0.1, 0.05], "other_optical_frequencies_cm-1": [65, 67, 83, 89, 105, 110, 111, 116, 126, 156, 200, 214, 229, 230, 255, 256, 281, 324, 324, 339, 371, 379, 384, 405, 415, 423, 458, 495, 507, 546, 550, 566], "highest_polar_longitudinal_frequency_cm-1": 594}, "measured": ["Measured on InBiO3 (Pnma): static permittivity 45 (film, impedance analyser)."], "ground_state": {"method": "r²SCAN", "program": "dft", "energy_above_hull_meV_per_atom": 36, "magnetic_order": "none"}, "notes_on_the_results": {"notes": ["Of the 56.3 that the ions add to the mean permittivity, 36.5 comes from the vibration at 59 cm⁻¹ (kinetic energy 60% O, 24% Bi and 16% In). The polar vibrations' mean frequency, weighted by what each adds and taken over inverse squares, is 71 cm⁻¹.", "The lowest optical vibration's kinetic energy is 60% O, 24% Bi and 16% In, and the highest one's 100% O.", "The structure's symmetry forbids piezoelectricity.", "The remaining notes are on the crystal's structure and ground state.", "Another structure of this formula, one from the Materials Project in space group Pna2_1, lies 8 meV per atom below the crystal.", "Without spin–orbit coupling, a wide gap in r²SCAN of an oxide of Bi is typically within about 10% of the measured edge of absorption."]}, "run_times": {"this_property": ["r²SCAN DFPT Γ-point phonons, permittivity and Born charges with their ground state (20 atoms, 36 k-points, 144-point k-mesh for the field's response in a reduced basis): 4.5 min on 16 vCPUs (AMD EPYC)."]}}